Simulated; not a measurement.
{"formula": "KMgCoCl5", "space_group": "C2/c", "property": "orbital make-up of the electronic states", "method": {"name": "r²SCAN+U+rVV10 (U = 2.3 eV on Co), with Löwdin's projections of the states", "program": "our DFT code", "known_error": "In our tests on eleven compounds of Cr to Ni, VASP's U, which acts on other orbitals than our DFT code's, gave the d states 1 to 9 points more of the valence edge, in one made the lowest empty state another band's, and moved the d states' centre up by up to 0.4 eV and the anion's p down by up to 0.6 in the five where those were compared, while another choice of orbitals often changes a share by 10 to 60% of itself."}, "notes": ["Our DFT code projects the states on free atoms' orbitals, made orthogonal by Löwdin's method, and our own script averages over energy, so counts and shares are approximate.", "A shell's centre is the mean energy of the middle 80% of its filled states, over all its element's atoms, and its marks are the means around their 10% and 90% points. Its count includes its share of the bonds, so a formally empty shell has one too.", "Energies are from the valence-band top, and states are counted down to −12 eV, or −17 for K 3p and Cl 3p. A shell may have gaps between its marks, so its centre is a mean and needn't be a level. Weight in a distant band can pull a mark far out, and the centre too.", "The U lowers the filled states of the shell that it acts on and raises the empty ones, so these figures depend on its size.", "The shares of the highest filled and the lowest empty state are means over any states that are degenerate with them. Those within 0.3 eV can differ, since a flatter band nearby can outweigh that state.", "The rest of the states lies in shells that aren't named, such as most elements' outer s, or in no orbital, as between the atoms. Most metals' empty p shells aren't projected on, so their neighbours' counts and shares take in part of that weight.", "The remaining notes are on the crystal's structure and ground state.", "In our tests on five chlorides and bromides, the gap in r²SCAN with a U was up to 1.5 eV too narrow.", "r²SCAN+U+rVV10 can choose the wrong magnetic order, or give one to a crystal that really has none."], "caution": "The crystal's structure or ground state is in some doubt; see the notes after the results.", "values": {"filled_shells": {"K 3p": {"electrons_per_atom": 6.0, "centre_eV": -11.27, "lower_mark_eV": -11.3, "upper_mark_eV": -11.2}, "Co 3d": {"electrons_per_atom": 7.2, "centre_eV": -2.68, "lower_mark_eV": -4.5, "upper_mark_eV": -0.2}, "Cl 3p": {"electrons_per_atom": 5.7, "centre_eV": -1.6, "lower_mark_eV": -3.4, "upper_mark_eV": -0.4}}, "shares_within_0.3_eV_of_the_valence_band_top_percent": {"Cl 3p": 65, "Co 3d": 34, "the rest": 1}, "shares_within_0.3_eV_of_the_conduction_band_bottom_percent": {"Co 3d": 85, "Cl 3p": 9, "the rest": 5}, "shares_of_the_highest_filled_state_percent": {"Cl 3p": 58, "Co 3d": 41, "the rest": 1}, "shares_of_the_lowest_empty_state_percent": {"Co 3d": 86, "Cl 3p": 9, "the rest": 6}}, "structure": {"cell": {"a": 8.444, "b": 11.301, "c": 9.017, "beta": 111.7}, "sites": [["K", "4e", 0, 0.3445, 0.25], ["Mg", "4a", 0, 0, 0], ["Co", "4e", 0, 0.6856, 0.25], ["Cl", "4e", 0, 0.0733, 0.25], ["Cl", "8f", 0.1161, 0.2019, 0.6078], ["Cl", "8f", 0.1897, 0.4298, 0.9433]], "relaxed_in": "r²SCAN+U+rVV10 (U = 2.3 eV on Co)", "starting_structure": "a calculated one from the Alexandria database"}, "ground_state": {"method": "r²SCAN+U+rVV10", "program": "our DFT code", "energy_above_hull_meV_per_atom": 37, "magnetic_order": "antiferromagnetic"}, "notes_on_the_results": {"notes": ["The highest energy at which K 3p holds most of the states is −11.19 eV, and the next band begins 6.60 eV above that.", "The remaining notes are on the crystal's structure and ground state.", "The electrons with a U may settle in several states, and this is the lowest that a search found in this cell."]}, "run_times": {"this_property": ["Our DFT code, r²SCAN+U+rVV10 single point with density of states (32 atoms, 36 k-points, 245-point k-mesh for the density of states, spin-polarised): 3.2 min on 16 vCPUs (Intel Xeon)."]}}